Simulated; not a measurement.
{"formula": "AgHg4F10", "space_group": "C2/m", "property": "refractive index and optical absorption", "method": {"name": "r²SCAN by independent particles, moved to HSE06's gap, without excitons, local fields, phonons or spin–orbit coupling", "program": "dft", "known_error": "We have no test on magnets, and in our tests on 54 other crystals with direct gaps over 1.2 eV, it missed the refractive index measured below the gap by 3% on average."}, "notes": ["The onsets share the error of HSE06's gap. We have no test on such magnets, and in our tests on 44 magnetic insulators of 3d metals HSE06 missed the measured gap by 0.7 eV on average.", "The remaining notes are on the crystal's structure and ground state.", "r²SCAN can choose the wrong magnetic order, or give one to a crystal that really has none."], "caution": "Some of these results are doubtful; see the notes after them.", "values": {"refractive_index_at_long_wavelengths": 1.78, "electronic_permittivity": 3.18, "refractive_index_at_589_nm": 1.84, "refractive_index_at_589_nm_by_polarisation": {"at 47° from a": 1.8, "along b": 1.8, "at 41° from c": 1.9}, "birefringence_at_long_wavelengths": 0.081, "birefringence_at_589_nm": 0.101, "abbe_number": null, "onset_of_direct_absorption_at_1_per_μm_eV": 2.9, "onset_above_band_gap_eV": 0.36, "onset_of_direct_absorption_at_10_per_μm_eV": 4.06, "direct_absorption_at_589_nm_per_μm": 0, "efficiency_of_an_ideal_solar_cell_0.5_μm_thick_by_direct_absorption_percent": 5.3}, "structure": {"cell": {"a": 27.643, "b": 3.952, "c": 3.888, "beta": 96.25}, "sites": [["Ag", "2a", 0, 0, 0], ["Hg", "4i", 0.1995, 0, 0.21], ["Hg", "4i", 0.4015, 0, 0.3581], ["F", "4i", 0.0475, 0, 0.6276], ["F", "4i", 0.1482, 0, 0.6685], ["F", "4i", 0.2496, 0, 0.7496], ["F", "4i", 0.3503, 0, 0.8305], ["F", "4i", 0.4513, 0, 0.8785]], "relaxed_in": "r²SCAN", "starting_structure": "a calculated one from the Alexandria database"}, "ground_state": {"method": "r²SCAN", "program": "dft", "energy_above_hull_meV_per_atom": 17, "magnetic_order": "antiferromagnetic"}, "notes_on_the_results": {"notes": ["Every transition is moved up by 1.74 eV, which makes the least direct gap 2.55 eV, as in HSE06. That is also its band gap.", "The transition across r²SCAN's least direct gap is forbidden or nearly so: its Kane energy 2|p|²/m is under 0.01 eV. No transition at that point up to 3.0 eV higher has a mean Kane energy of 1 eV.", "Direct absorption that is under 1 per μm, but can still matter in a thick piece, begins at the least direct gap of 2.55 eV.", "Some polarisation reaches 1 per μm at 2.86 eV, and at 3.39 eV all of them do, a spread of 0.53 eV. The first polarisation lies at 5° from c and the last along b, 90° apart. In between, the strongest absorption falls back to 1.4 per μm, at 3.20 eV.", "Up to 10 eV, the mean ε₂, smoothed by 0.1 eV, has peaks of 0.37 at 3.0 eV, 1.8 at 5.7 eV and 2.1 at 9.4 eV.", "The mean index rises by 0.0554 from 656 to 486 nm, for an Abbe number of 15.1, which doesn't count, since the crystal absorbs at or near those wavelengths.", "Sunlight (AM1.5G) offers 5.6 mA/cm² above the band gap of 2.55 eV, of which a film 500 nm thick on a mirror, with no reflection at its front, absorbs 2.6. With only the radiative loss of a perfect absorber with that gap, a film's efficiency would be 5.3%. That is as uncertain as the absorption near the edge.", "The shift exceeds the gap that it corrects, so the strength of the absorption near the edge is uncertain. Where that absorption is strong, the index is uncertain too, even at long wavelengths. In a magnet one shift for all transitions is crude, and those within an ion's own shell, which colour many such crystals, are missing. If p, d or f levels of Hg form a band edge, spin–orbit coupling mixes them, which can brighten a weak or forbidden transition, though not one that parity forbids, and can shrink the spread between polarisations.", "The remaining notes are on the crystal's structure and ground state.", "The crystal's relaxation began in space group I4/mmm with 15 atoms in the primitive cell, and didn't keep that symmetry.", "Against the structure on which the magnetic orders were first compared, the lowest one's relaxation strains the crystal by up to 1.9% and shifts atoms by up to 0.31 Å.", "Without a U, the gap in r²SCAN of a compound with moments on an open d shell can be several times too narrow."]}, "run_times": {"this_property": ["HSE06 single point with band energies (30 atoms, 36 k-points, bands at 4 k-points, spin-polarised): 55 s on 32 vCPUs (AMD EPYC).", "r²SCAN single point with independent-particle optics (30 atoms, 96 k-points, 48-point k-mesh for the optics, 259 bands, k·p interpolation between the k-points, spin-polarised): 96 s on 16 vCPUs (AMD EPYC).", "r²SCAN single point with independent-particle optics (30 atoms, 96 k-points, 1 k-point for the optics, 39 empty bands, spin-polarised): 54 s on 16 vCPUs (AMD EPYC).", "Together these used 69 vCPU-minutes."]}}